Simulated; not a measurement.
{"fragment": "H", "formula": "H", "covered_by": "CO*, 6 in the cell, or 5.7 a nm²", "face": "δ-Ni₂Si(100)", "about": "Part of a network of reactions for the thermal atomic layer deposition of Ni2Si on itself. The slab was cut from the crystal at rev-vdW-DF2's lattice (a = 5.016, b = 3.715, c = 7.040 Å), and is 6.9 Å thick, with its lowest 44% of atoms held and Ni outermost. In rev-vdW-DF2 it had the lowest surface energy, by only 1 to 3%, of 57 endings of 9 low-index faces that aren't polar, each in its smallest cell, at chemical potentials midway between those of the film's equilibria with its two neighbouring solids. In rev-vdW-DF2's tests of this slab with Cl, CO and an adatom, a finer k-mesh than the energies' moved an energy of adsorption by up to 0.007 eV (0.5%), a wider cell (where the site was the same) by 0.009 eV (0.7%), and more held layers by 0.07 eV (5.0%), where the percentages are of those energies' mean size. The film is taken to be this form of the crystal, though it may grow in another, or be amorphous.", "method": "Plane-wave PAW DFT in our DFT code. rev-vdW-DF2 made the structures and vibrations, from starts that learned potentials proposed, and r²SCAN+rVV10, optB88-vdW and RPBE are single points on those structures. optB88-vdW is close kin to rev-vdW-DF2, so their agreement shows little. RPBE has no dispersion, so it binds large fragments too weakly, to the slab and to each other. A star marks what is adsorbed. Energies are electronic, with no zero-point energy unless they say so. PET-MAD ran with D3 dispersion. The slab is Ni48Si24, with its lowest 32 atoms held, in a cell of 1.05 nm² by 22.5 Å, with a dipole correction. Its k-mesh is 2×2 shifted for structures and 3×3 for energies, which are extrapolated from a Gaussian smearing of 0.2 eV. Each energy had a search for lower electronic states. rev-vdW-DF2's also tested for a magnet, and the other methods have spin only where it found one. In a bond or a structure the slab's atoms are marked (s) and the layer's (l), and z is from the slab's highest atom under the layer alone. Atoms count as bonded within 1.22 times the sum of their covalent radii plus 0.1 Å, and hollows of different stacking aren't told apart. Wavenumbers are with the slab held still, so by the reduced mass the stretch of a bond to one of its atoms is too low, by up to about half where that atom is much the lighter. The layer is held still too, so the stretch of a heavy atom's bond to one of its light atoms can be several times too low. The layer's copies are spectators, and whatever the equation names is added to them. Every structure has that same count, which stay whole on the slab but are arranged anew, and its energy is taken against the layer alone, as its own search arranged it, which needn't be the lowest way. What is added can squeeze the spectators into the rest of a small cell, which can cost more than on a wide face at this coverage. Only a metal atom that is added, bare or in a complex, may bond to spectators, and not if one of its ligands is their like. Any other bond to one counts as another species, and so as another step. Whether such a layer would form, or last at a process's temperature, isn't tested here.", "the_layer_alone_in_rev-vdW-DF2": {"copies_by_their_bonds": {"C to 1 Ni": 6}}, "known_errors": ["Against 9 binding energies of H, O and small molecules on Ru, Rh and Ir, derived from measurements, the mean absolute error was 0.33 eV (29% of the mean size) in rev-vdW-DF2, 0.49 (43%) in r²SCAN+rVV10, 0.33 (29%) in optB88-vdW and 0.29 (25%) in RPBE. In rev-vdW-DF2, all of them were too strong. RPBE's error is mostly that of NH₃ and two alkanes, which it binds too weakly or not at all. In rev-vdW-DF2, 7 differences between them of over 0.2 eV (0.61 on average) were 25% off, and 100% had the right sign. So rev-vdW-DF2 missed our pass mark (0.2 eV and 25%, with differences under 50% off and 85% right in sign). Trends between faces are barely tested. No measured case had a halogen, a precursor or a large ligand, or was on Mo or a compound.", "That check is of clean faces. Among spectators only two values were checked, water's binding among O on Ru and CO's barrier to burning among O on Rh (with 0.44 of a layer, against the measured 0.5), and the mean absolute error was 0.18 eV (20% of the mean size) in rev-vdW-DF2, 0.33 (37%) in r²SCAN+rVV10, 0.18 (21%) in optB88-vdW and 0.27 (30%) in RPBE. These are too few for a pass.", "A lower arrangement may exist. A fragment that is no step's reactant has seldom had such a start.", "Of 161 random states and tops on covered faces, a search twice as long from another seed found one lower by over 0.1 eV for 29 (18%), by 1.12 eV at most, and only a higher one for 25. It found one for 1 of the 2 that had none.", "In 14 random cases with no spin in the narrower cells, VASP's r²SCAN+rVV10 gave the saddles' heights over their two ends within 0.008 eV of this program's on average (1.0% of their mean size), and 0.04 eV at worst."], "search": "The learned potential PET-MAD relaxed 64 starts, and then 32 changes to the lowest. Some were set aside, as it bonded to a spectator (4 starts). Another learned potential relaxed the lowest again. DFT relaxed 5 of the proposed structures.", "reaction": "0.5 H2(g) → H*", "its_energy_eV": {"covered": {"rev-vdW-DF2": -0.16, "r²SCAN+rVV10": -0.28, "optB88-vdW": -0.13, "RPBE": -0.03, "range": "0.25 eV, 167% of their mean size (0.15 eV without RPBE)", "signs": "too near zero to tell"}, "clean": {"rev-vdW-DF2": -0.27, "r²SCAN+rVV10": -0.34, "optB88-vdW": -0.22, "RPBE": -0.18}}, "rise_from_the_clean_face_eV": {"rev-vdW-DF2": 0.11, "r²SCAN+rVV10": 0.06, "optB88-vdW": 0.08, "RPBE": 0.16, "range": "0.10 eV, 98% of their mean size (0.05 eV without RPBE)", "signs": "agree"}, "in_rev-vdW-DF2": {"bonded": "H to 1 Ni and 1 Si", "bonded_on_the_clean_face": "H to 2 Ni", "bonds_to_the_slab_Å": {"H1–Ni(s)": [1.62], "H1–Si(s)": [1.7]}, "bader_charge_e": -0.45, "work_function_eV": {"the_layer_alone": 5.7, "with_it": 5.69}, "wavenumbers_cm-1": "465 959 1443", "to_the_nearest_spectators_Å": ["H1–C(l) 3.33", "H1–C(l) 3.87", "H1–C(l) 3.99"], "structure_Å": "H1 0.00 0.00 0.46; Si(s) 0.83 0.85 -0.75; Ni(s) -0.74 -0.82 -0.73; C(l) 2.13 2.20 1.76; C(l) -3.22 1.96 1.35; C(l) -2.60 -2.74 1.75"}, "run_times": ["a search for a fragment's layers with the learned potential PET-MAD (112 atoms): 4,357 s on 16 vCPUs (AMD EPYC).", "anneals by molecular dynamics, and relaxations with a learned potential, and not DFT (84 atoms): 110 s on one shared H100.", "relaxations with a learned potential, and not DFT, 2 runs (84 to 85 atoms): 2 s each on one shared H100.", "rev-vdW-DF2 relaxation of a slab in our DFT code, 10 runs (84 to 85 atoms): 86 to 699 s each on 16 vCPUs (AMD EPYC, Intel Xeon).", "rev-vdW-DF2 single point on a slab in our DFT code, with a search for lower electronic states, 4 runs (84 to 85 atoms): 34 to 335 s each on 16 vCPUs (AMD EPYC).", "a search for a fragment's poses with the learned potential PET-MAD (73 atoms): 54 s on 16 vCPUs (AMD EPYC).", "a search for a fragment's poses among spectators with the learned potential PET-MAD (85 atoms): 362 s on 16 vCPUs (Intel Xeon).", "r²SCAN+rVV10 single point on a slab in our DFT code, with a search for lower electronic states, 2 runs (84 to 85 atoms): 101 to 208 s each on 16 vCPUs (AMD EPYC).", "optB88-vdW single point on a slab in our DFT code, with a search for lower electronic states, 2 runs (84 to 85 atoms): 44 to 62 s each on 16 vCPUs (AMD EPYC).", "RPBE single point on a slab in our DFT code, with a search for lower electronic states, 2 runs (84 to 85 atoms): 42 to 91 s each on 16 vCPUs (AMD EPYC, Intel Xeon).", "rev-vdW-DF2 force constants of an adsorbate by finite differences in our DFT code (85 atoms): 72 s on 16 vCPUs (AMD EPYC)."]}